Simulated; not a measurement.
{"formula": "TlMo3Te3", "space_group": "P6_3/m", "property": "Seebeck coefficient against doping and temperature", "of": {"carriers": "holes"}, "method": {"name": "Boltzmann equation at a constant relaxation time, on HSE06's bands with spin–orbit coupling, as our own script fitted them to its levels and r²SCAN's", "program": "The DFT code and BoltzTraP2 26.3.1", "known_error": "In our tests on five undoped semimetals at 300 K, it had the wrong sign in two, and missed the measured coefficients by 8 to 79 μV/K, while it gave another, Fe₂VAl, a false gap of about 1 eV. In later tests with the DFT code on ScAs and WSi₂, whose bands overlap by over 1 eV, it had the right signs, and missed their small coefficients by up to 7 μV/K. Our only test on a doped crystal whose bands overlap by over 0.1 eV in r²SCAN was Cu₃SbSe₄, which is really a semiconductor, and there it missed measured coefficients by up to 370 μV/K."}, "notes": ["BoltzTraP2 interpolated the bands from 368 k-points that symmetry leaves distinct, and misses further points near the edges by about 11 meV.", "Each mass is that of one parabolic band with as many holes and the same conductivity or Seebeck coefficient. Those are of the holes alone, and count the undoped crystal's own among them. The Seebeck mass is null where no such band was found.", "While one sign of carrier conducts, the coefficient depends on how the relaxation time changes with energy, and not on its length. The second set of values has scattering in proportion to the density of states, which in doped crystals missed measurements by more, nearly always falling short, and sometimes had the wrong sign. Among undoped semimetals it had the measured sign in CoSi, NbP, NbAs, TaAs and ScAs, but on r²SCAN's bands not in Fe₂VAl.", "Doping only moves the Fermi level in the static crystal's bands, which is crude at 10²¹ per cm³. Phonon drag and polarons are left out, and whether the crystal can be so doped or so heated isn't calculated."], "caution": "Some of these results are doubtful; see the notes after them.", "structure": {"cell": {"a": 9.542, "c": 4.582}, "sites": [["Tl", "2c", "1/3", "2/3", 0.25], ["Mo", "6h", 0.029, 0.1719, 0.25], ["Te", "6h", 0.3686, 0.3062, 0.25]], "relaxed_in": "r²SCAN+rVV10", "starting_structure": "a measured one from the Crystallography Open Database"}, "values": {"net_doping_per_cm3": [1e+18, 1e+19, 1e+20, 1e+21], "seebeck_coefficient_microvolt_per_K": {"300 K": [26, 28, 4, -14], "600 K": [8, 8, 5, -22], "900 K": [1, 1, 0, -25]}, "seebeck_coefficient_with_scattering_by_density_of_states_microvolt_per_K": {"300 K": [23, 27, 15, -30], "600 K": [9, 10, 6, -45], "900 K": [8, 8, 3, -49]}, "seebeck_coefficient_by_axis_microvolt_per_K": {"a": {"300 K": [-6, -5, -8, 21], "600 K": [-18, -17, -14, 40], "900 K": [-34, -33, -25, 67]}, "c": {"300 K": [26, 29, 4, -15], "600 K": [8, 9, 5, -23], "900 K": [1, 1, 1, -26]}}, "conductivity_over_relaxation_time_1e18_per_ohm_m_s": {"300 K": [48, 49, 60, 46], "600 K": [52, 52, 55, 46], "900 K": [53, 53, 54, 46]}, "conductivity_over_relaxation_time_by_axis_1e18_per_ohm_m_s": {"a": {"300 K": [1.0, 1.0, 0.99, 1.2], "600 K": [1.1, 1.0, 0.99, 1.2], "900 K": [1.1, 1.1, 1.0, 1.3]}, "c": {"300 K": [140, 140, 180, 140], "600 K": [150, 150, 160, 140], "900 K": [160, 160, 160, 140]}}, "undoped_seebeck_coefficient_microvolt_per_K": {"300 K": 25, "600 K": 8, "900 K": 1}, "undoped_seebeck_coefficient_with_scattering_by_density_of_states_microvolt_per_K": {"300 K": 23, "600 K": 9, "900 K": 8}, "undoped_seebeck_coefficient_by_axis_microvolt_per_K": {"a": {"300 K": -6, "600 K": -18, "900 K": -34}, "c": {"300 K": 26, "600 K": 8, "900 K": 1}}, "undoped_conductivity_over_relaxation_time_1e18_per_ohm_m_s": {"300 K": 47, "600 K": 52, "900 K": 53}, "undoped_conductivity_over_relaxation_time_by_axis_1e18_per_ohm_m_s": {"a": {"300 K": 1.0, "600 K": 1.1, "900 K": 1.1}, "c": {"300 K": 140, "600 K": 150, "900 K": 160}}, "undoped_carriers_of_each_sign_per_cm3": {"300 K": 4.8e+19, "600 K": 6.8e+19, "900 K": 1e+20}, "fermi_level_below_the_valence_band_top_eV": {"300 K": [0.03, 0.04, 0.1, 0.66], "600 K": [0.03, 0.04, 0.1, 0.66], "900 K": [0.04, 0.05, 0.1, 0.64]}, "conductivity_mass_in_electron_masses": {"300 K": [0.053, 0.054, 0.067, 0.61], "600 K": [0.072, 0.073, 0.089, 0.61], "900 K": [0.099, 0.1, 0.12, 0.61]}, "seebeck_mass_in_electron_masses": {"300 K": [0.59, 0.57, 0.2, null], "600 K": [0.36, 0.35, 0.25, null], "900 K": [0.29, 0.28, 0.23, null]}, "highest_power_factor_over_relaxation_time_1e10_W_per_m_K2_s": {"300 K": 4.5, "600 K": 0.43, "900 K": 0.0053}, "doping_at_that_power_factor_per_cm3": {"300 K": 3e+19, "600 K": 4e+19, "900 K": 5e+19}, "seebeck_coefficient_at_that_power_factor_microvolt_per_K": {"300 K": 29, "600 K": 9, "900 K": 1}, "overlap_of_these_bands_eV": 0.2}, "ground_state": {"method": "r²SCAN+rVV10", "program": "dft", "energy_above_hull_meV_per_atom": 0, "magnetic_order": "none"}, "notes_on_the_results": {"notes": ["The bands are r²SCAN's, corrected by a fit to HSE06's own levels at 36 k-points. Near the edges the fit misses a point that is left out of it by about 3 meV, on average.", "The bands have an overlap of 0.20 eV, against an overlap of 0.21 eV in r²SCAN with spin–orbit coupling. A narrow gap or an overlap can change much with the method, and these results with it.", "Within 0.3 eV of their top, the valence bands have maxima at L (3 valleys). Valleys with a barrier of under 15 meV between them count as one.", "If the real crystal has a gap, even HSE06 may leave it too narrow or closed, since the structure was relaxed without one, which can move the bonds that set it.", "The undoped crystal's own electrons and holes change the coefficient by 10 μV/K or more up to 10²⁰ per cm³ at 300 K, up to 10²⁰ at 600 K and up to 10²⁰ at 900 K, and the second set's often at heavier doping and lower temperature too. Those values hang on the overlap, and on giving electrons and holes the same relaxation time.", "The undoped values hang on the overlap, and the coefficient above all on the assumption that electrons and holes have the same relaxation time.", "The values without an axis are for grains of all orientations side by side. It can conduct under 5% as well in the plane of a and b as it does at best, so the coefficient there is of little use, and a few carriers of the other sign can set it.", "The highest power factor is sought among the dopings of 10¹⁷ to 10²¹ per cm³ that give the coefficient the carriers' own sign, and leave the Fermi level within 0.5 eV of the overlap. At 300, 600 and 900 K its coefficient is under 100 μV/K in size, so the carriers' own conduction of heat would leave a poor thermoelectric.", "The remaining notes are on the crystal's structure and ground state.", "An estimate puts this formula's other structure higher. It rests on a stored DFT result in the DFT code's r²SCAN, shifted by a fit to the scale of the DFT code's r²SCAN+rVV10. Only the shift depends on a structure that a learned potential relaxed."]}, "run_times": {"this_property": ["r²SCAN single point, 2 runs (14 atoms): 19 s (45 k-points) and 32 s (128 k-points) on 4 vCPUs (Intel Xeon).", "r²SCAN single point (14 atoms, 297 k-points): 6 s on 16 vCPUs (AMD EPYC).", "r²SCAN single point with band energies, 2 runs (14 atoms, 112 k-points): 14 s (bands at 58 k-points) and 30 s (bands at 283 k-points) on 16 vCPUs (Intel Xeon).", "r²SCAN single point with band energies (14 atoms, 112 k-points, bands at 18 k-points): 41 s on 4 vCPUs (Intel Xeon).", "r²SCAN+SOC single point with band energies, 10 runs (14 atoms, 63 k-points): from 15 s (bands at 6 k-points) to 75 s (bands at 62 k-points) on 16 vCPUs, summing to 7.3 min.", "Gaussian-process model of a hybrid's correction to the bands, 3 runs: 1 to 2 s each on 4 vCPUs (AMD EPYC), summing to 4 s.", "HSE06+SOC single point with band energies, 5 runs (14 atoms, 16 k-points, bands at 6 k-points, light settings): 2.5 to 5.2 min each on 32 vCPUs (Intel Xeon), summing to 19 min.", "BoltzTraP2, band interpolation and Boltzmann transport (14 atoms, 10 bands, 368 irreducible k-points): 9 s on 4 vCPUs (AMD EPYC).", "BoltzTraP2, band interpolation and search for valleys (14 atoms, 10 bands, 368 irreducible k-points): 6 s on 4 vCPUs (AMD EPYC).", "Together these used 12 vCPU-hours."]}}